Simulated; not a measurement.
{"formula": "CuGa5S8", "space_group": "C2", "property": "electronic permittivity and Born charges", "method": {"name": "HSE06 perturbation theory, with the ions held, on the structure from r²SCAN", "program": "dft", "known_error": "In our tests of HSE06 on 19 crystals without moments, the electronic permittivity was typically 2% from the measured one, and at worst 35% too low."}, "notes": ["The indices and the reflectance, at normal incidence, hold well below the gap and above the vibrations, and the polarisability is by Clausius and Mossotti's relation. A single permittivity is a mean over directions, and the single index and the reflectance follow from the mean electronic permittivity. The principal indices are listed lowest first, and the birefringence is their spread.", "Tensors have x along a and y in the plane of a and b, and a Born tensor is that of the atom at its site's listed position, with a row for each direction of the field. An element's sites are numbered in the structure's order.", "The structure's stability wasn't tested in HSE06.", "The remaining notes are on the crystal's structure and ground state.", "r²SCAN puts Cu's and Ag's filled d levels too high, so such a compound's gap is typically 0.6 to 1.1 eV too narrow, and can close."], "caution": "Some of these results are doubtful; see the notes after them.", "structure": {"cell": {"a": 7.456, "b": 10.42, "c": 7.452, "beta": 90.22}, "sites": [["Cu", "2a", 0, 0, 0], ["Ga", "2a", 0, 0.5124, 0], ["Ga", "2b", 0, 0.5002, 0.5], ["Ga", "2b", 0, 0.9876, 0.5], ["Ga", "4c", 0.2368, 0.7505, 0.2433], ["S", "4c", 0.0011, 0.3717, 0.2482], ["S", "4c", 0.012, 0.8708, 0.7521], ["S", "4c", 0.2472, 0.1271, 0.4948], ["S", "4c", 0.2471, 0.1297, 0.006]], "relaxed_in": "r²SCAN", "starting_structure": "a guess, made by putting other elements into another crystal's structure, and relaxing or resizing it with learned potentials"}, "values": {"electronic_permittivity": 5.69, "refractive_index": 2.38, "principal_refractive_indices": [2.377, 2.384, 2.392], "birefringence": 0.015, "reflectance_below_the_gap": 0.167, "electronic_polarisability_Å3_per_formula_unit": 42.1, "electronic_permittivity_tensor": [[5.68, 0, 0.01], [0, 5.72, 0], [0.01, 0, 5.65]], "born_charges_e": [{"site": "Cu", "mean": 0.66, "tensor": [[0.71, 0, -0.06], [0, 0.58, 0], [0.03, 0, 0.7]]}, {"site": "Ga1", "mean": 2.69, "tensor": [[2.69, 0, -0.45], [0, 2.5, 0], [0.48, 0, 2.88]]}, {"site": "Ga2", "mean": 2.65, "tensor": [[2.84, 0, 0.46], [0, 2.21, 0], [-0.44, 0, 2.91]]}, {"site": "Ga3", "mean": 2.72, "tensor": [[2.93, 0, -0.52], [0, 2.5, 0], [0.48, 0, 2.72]]}, {"site": "Ga4", "mean": 2.71, "tensor": [[2.41, 0.12, 0.15], [0.05, 3.3, -0.09], [-0.12, 0.1, 2.41]]}, {"site": "S1", "mean": -1.89, "tensor": [[-1.41, -0.72, -0.02], [-0.62, -1.88, 0.09], [0, 0.05, -2.39]]}, {"site": "S2", "mean": -1.64, "tensor": [[-1.47, -0.46, 0.32], [-0.49, -1.71, 0.34], [0.15, 0.48, -1.74]]}, {"site": "S3", "mean": -1.92, "tensor": [[-2.38, -0.04, -0.1], [-0.08, -1.94, -0.64], [-0.03, -0.71, -1.43]]}, {"site": "S4", "mean": -1.62, "tensor": [[-1.74, 0.51, -0.07], [0.37, -1.66, 0.46], [-0.28, 0.46, -1.46]]}]}, "ground_state": {"method": "r²SCAN", "program": "dft", "energy_above_hull_meV_per_atom": 0, "magnetic_order": "none"}, "notes_on_the_results": {"notes": ["Where the gap without exact exchange is narrow or closed, as it is here, HSE06's electronic permittivity can be far off."]}, "run_times": {"this_property": ["HSE06 single point (14 atoms, 30 k-points): 41 s on 16 vCPUs (Intel Xeon).", "HSE06 DFPT permittivity and Born charges with their ground state (14 atoms, 30 k-points, further k-points of its own for the field's response): 4.4 min on 32 vCPUs (Intel Xeon).", "Together these used 2.5 vCPU-hours."]}}